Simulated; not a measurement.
{"formula": "Li6Ce2UN6", "space_group": "P-31m", "property": "band gap", "method": {"name": "HSE06, without phonons or spin–orbit coupling", "program": "dft", "known_error": "In our tests HSE06 left no gap in two magnets that are measured to have one of about 1 eV or more."}, "notes": ["The calculation keeps the crystal's symmetry, so it could miss a gap that needs orbitals or charges to order, or atoms to pair.", "The remaining notes are on the crystal's structure and ground state.", "r²SCAN leaves the 4f electron of trivalent Ce at the Fermi level, which can make an insulator a metal. A partly filled 4f shell has several states in r²SCAN, and a calculation can end in one that is up to 0.1 eV per atom above the lowest.", "A partly filled 5f shell has several states in r²SCAN, and a calculation can end in one that is up to 0.1 eV per atom above the lowest, with another gap and another ranking of the magnetic orders. In our tests, r²SCAN's volumes for metals with moments on uranium ran from 4% too small to 7% too large. In our tests against measurement, r²SCAN bound U₂N₃ too strongly, by 0.12 to 0.15 eV per atom, though it had UN's formation energy right.", "r²SCAN can give a metal moments that are too large, or that the real one lacks, and can choose the wrong order."], "caution": "The crystal's structure or ground state is in some doubt; see the notes after the results.", "structure": {"cell": {"a": 6.185, "c": 5.45}, "sites": [["Li", "6k", 0.3243, 0, 0.3972], ["Ce", "2c", "1/3", "2/3", 0], ["U", "1a", 0, 0, 0], ["N", "6k", 0.3125, 0, 0.7736]], "relaxed_in": "r²SCAN", "starting_structure": "a calculated one, made by putting other elements into a structure from the Materials Project or the Crystallography Open Database and relaxing it with the learned potential PET-OMat"}, "values": {"band_gap_eV": 0.0}, "ground_state": {"method": "r²SCAN", "program": "dft", "energy_above_hull_meV_per_atom": 0, "band_gap_eV": 0.0, "band_gap_with_spin_orbit_eV": 0.0, "magnetic_order": "antiferromagnetic"}, "notes_on_the_results": {"notes": ["The bands touch, cross or nearly do, so any gap is under 0.05 eV.", "The band edges aren't followed once the gap has closed, so how far the bands overlap or have crossed is unknown.", "The remaining notes are on the crystal's structure and ground state.", "The ground state's moments on uranium are the spins alone, without the orbital moments that spin–orbit coupling brings. The real moments on uranium, and their order, may be quite different, and in many such metals they vanish.", "The ground state's Fermi level lies about 0.1 eV above a gap of about 0.4 eV, with 2 electrons between them for every 30 atoms, and about 0.2 eV below a gap of about 0.4 eV, with 2 holes between them for every 30 atoms. DFT can miss strong correlation in the 5f bands of uranium, so the real states at the Fermi level may be quite different."]}, "run_times": {"this_property": ["HSE06 single point with band energies (30 atoms, 48 k-points, bands at 7 k-points, spin-polarised): 18 min on 16 vCPUs (Intel Xeon).", "HSE06 single point with band energies (30 atoms, 48 k-points, bands at 7 k-points, spin-polarised): 8.2 min on 32 vCPUs (Intel Xeon).", "PBEsol+U single point, 3 runs (30 atoms, 12 k-points, spin-polarised): 26 to 32 s each on 4 vCPUs (Intel Xeon), summing to 87 s.", "PBEsol+U search for the lowest filling of the orbitals (30 atoms, 12 k-points, spin-polarised, light settings): 4.6 min on 4 vCPUs (Intel Xeon).", "Together these used 9.7 vCPU-hours."]}}